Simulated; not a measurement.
{"property": "binding energies and charge levels of a defect pair", "host": "zinc-blende GaAs", "formula": "GaAs", "space_group": "F-43m", "defect": "Be on a site of Ga next to a vacancy of Ga", "symbol": "Be_Ga–v_Ga", "method": "The defects' values and the gaps are calculated by DFT, and not measured. The main ones are the hybrid HSE06's, with r²SCAN's beside them where those were obtained. The program is the DFT code, a plane-wave PAW code, at 420 eV, with one mean-value k-point in each supercell. In every functional the cell is held at r²SCAN's lattice, and the host's sites and the distances between them are r²SCAN's. At each charge r²SCAN relaxed many starts in the small cell (sites, bonds made or broken, spins and random moves), and the best of those in the main cell. HSE06 then relaxed the best few at the charges that might be stable, with further starts where a carrier might settle on one atom. In the main cell the lowest states' energies add r²SCAN's change from that k-point to a 2×2×2 mesh. Charged cells have Kumagai and Oba's correction (Phys. Rev. B 89, 195205), by our own code, with the static permittivity. Band edges are the perfect crystal's in the same functional, a hybrid's from a coarse mesh plus r²SCAN's change to a fine one, and they aren't shifted to the measured gap. As a check of the size, r²SCAN's lowest structures were relaxed again in the large cell. There is no spin–orbit coupling, dispersion term or vibrational energy. Each run's spin is collinear and fixed. Open shells with no net spin were tried only on dangling bonds in a covalent crystal, or where some moments had turned over by themselves. Holes on separate anions were mostly tried only with parallel spins, so their net spin is undecided.", "known_error": "Against 60 measured levels of pairs, most of them in Si and none a deep one in an oxide, this method's HSE06 missed by 0.09 eV on average and by at most 0.42, so close levels or spins may be in the wrong order, and 14 of the 60 came out metastable or at or beyond a band's edge. Against 18 measured binding energies HSE06 missed by 0.21 eV on average and by at most 0.74, nearly always binding too strongly. Other functionals' values weren't checked against measurements. Levels in wide-gap oxides and nitrides are probably less sure, since they move with the share of exact exchange. The large cell moved about 95% of r²SCAN's levels and bindings by 0.09 eV or less, though it tends to move a layered host's further. Searching 61 defects again, with three times the random moves, found a lower state in HSE06 for 5 of them, by 0.2 to 0.5 eV, and at 7 of 183 stable charges.", "definitions": "The two parts are nearest neighbours of their kinds of site, and an interstitial lies beside its partner or on an atom beside it. A binding energy is the separate parts' energy less the pair's, so it's positive where they attract. At a fixed charge the parts share it in the cheapest way that their counted states allow, which may leave a hole (h⁺) or an electron (e⁻) to the crystal. At a given Fermi level each has its own stable charge, and electrons come and go at that level. A neutral defect is the lowest of its neutral state and its charged ones with their carriers given to the crystal, at the band's edge or self-trapped. Each charge has the lowest sites, shape and spin that were found for it, so a level may join states on unlike sites. Levels are thermodynamic. Stable charges, structures and unlabelled values are HSE06's. A level at or just beyond an edge is of a localised state, and may lie inside the real gap, above all where HSE06's is too narrow. Another functional's values are for the same charges, from its own valence band, and may lie outside its own gap. They're left out where no such state was obtained in it, or its lowest isn't counted. A state isn't counted if a carrier has over 30% of its weight spread on the far half of the atoms, so shallow, hydrogen-like levels are missing, and such a donor or acceptor shows as charged across the gap. Nor is one in which the host breaks down at an extreme charge, by joining its anions with more holes than the parts bring or by further atoms leaving their sites, though most that have a milder charge's shape do count, as do most pairs with v_O at +2. Such states weren't searched in full. A state's energy is its cell's less the perfect cell's, with its electrons exchanged at the valence band's top and no reservoir for its atoms. Its nearest atoms are in Å from its middle. An atom's moment is the spin in its share of the cell, which can be a neighbour's dangling bond's. A small v is a vacancy.", "notes_with_values_in_HSE06_unless_they_name_another_method": ["Some of these results are doubtful; see the notes after them."], "band_gap_eV": {"HSE06": 1.35, "r2SCAN": 0.96}, "binding_energies": {"at_fixed_charge": [{"reaction": "Be_Ga(-1) + v_Ga(0) + h⁺ → Be_Ga–v_Ga(0)", "binding_eV": {"HSE06": 0.27}}, {"reaction": "Be_Ga(-1) + v_Ga(0) → Be_Ga–v_Ga(-1)", "binding_eV": {"HSE06": -0.02}}, {"reaction": "Be_Ga(-1) + v_Ga(-1) → Be_Ga–v_Ga(-2)", "binding_eV": {"HSE06": -0.18, "r2SCAN": -0.23, "r2SCAN_in_the_large_cell": -0.23}}, {"reaction": "Be_Ga(-1) + v_Ga(-2) → Be_Ga–v_Ga(-3)", "binding_eV": {"HSE06": -0.37, "r2SCAN": -0.39, "r2SCAN_in_the_large_cell": -0.41}}, {"reaction": "Be_Ga(-1) + v_Ga(-3) → Be_Ga–v_Ga(-4)", "binding_eV": {"HSE06": -0.92, "r2SCAN": -0.89, "r2SCAN_in_the_large_cell": -0.89}}], "by_fermi_level_in_HSE06": [{"fermi_level": "the valence band's top", "reaction": "Be_Ga(-1) + v_Ga(0) → Be_Ga–v_Ga(0) + e⁻", "binding_eV": {"HSE06": 0.27}}, {"fermi_level": "mid-gap", "reaction": "Be_Ga(-1) + v_Ga(-2) → Be_Ga–v_Ga(-3)", "binding_eV": {"HSE06": -0.37}}, {"fermi_level": "the conduction band's bottom", "reaction": "Be_Ga(-1) + v_Ga(-3) → Be_Ga–v_Ga(-4)", "binding_eV": {"HSE06": -0.92}}], "between_neutral_defects_in_HSE06": {"binding_eV": {"HSE06": 0.27}, "with_their_carriers_in_the_crystal": ["Be_Ga(-1)"]}, "further_apart_in_r2SCAN": {"charge": -4, "about": "Some pairings beyond nearest neighbours, on the nearest pair's kinds of site, each relaxed once at its spin, with no search. A negative energy means that it's bound more strongly.", "pairings": [{"sites_apart_Å": 5.67, "energy_above_the_nearest_pair_eV": {"r2SCAN": -0.32}}]}}, "stable_charges_in_HSE06": [0, -1, -2, -3, -4], "charge_transition_levels": [{"transition": "(0/-1)", "above_valence_band_eV": {"HSE06": 0.29}, "below_conduction_band_in_HSE06_eV": 1.06}, {"transition": "(-1/-2)", "above_valence_band_eV": {"HSE06": 0.44, "r2SCAN": 0.27, "r2SCAN_in_the_large_cell": 0.29}, "below_conduction_band_in_HSE06_eV": 0.91}, {"transition": "(-2/-3)", "above_valence_band_eV": {"HSE06": 0.65, "r2SCAN": 0.51, "r2SCAN_in_the_large_cell": 0.51}, "below_conduction_band_in_HSE06_eV": 0.7}, {"transition": "(-3/-4)", "above_valence_band_eV": {"HSE06": 1.25, "r2SCAN": 1.04, "r2SCAN_in_the_large_cell": 1.03}, "below_conduction_band_in_HSE06_eV": 0.1}], "parts_alone": {"Be_Ga": {"stable_charges_in_HSE06": [-1], "charge_transition_levels": []}, "v_Ga": {"stable_charges_in_HSE06": [0, -1, -2, -3], "charge_transition_levels": [{"transition": "(0/-1)", "above_valence_band_eV": {"HSE06": 0.27}, "below_conduction_band_in_HSE06_eV": 1.08}, {"transition": "(-1/-2)", "above_valence_band_eV": {"HSE06": 0.46, "r2SCAN": 0.35, "r2SCAN_in_the_large_cell": 0.33}, "below_conduction_band_in_HSE06_eV": 0.89}, {"transition": "(-2/-3)", "above_valence_band_eV": {"HSE06": 0.69, "r2SCAN": 0.54, "r2SCAN_in_the_large_cell": 0.55}, "below_conduction_band_in_HSE06_eV": 0.66}]}}, "states": [{"method": "HSE06, with r²SCAN's change to the finer mesh in its energy", "charge": 0, "stable_for_fermi_levels_eV": [0.0, 0.29], "net_spin_μB": 0, "structure": "One Be lies 0.56 Å from a 4-fold site of Ga, with 3 As at 2.20 Å. One As lies between the sites, with 3 As at 2.53 to 3.03 Å and 2 Ga at 2.79 Å. A 4-fold site of Ga is empty, 4.47 Å from the Be and 1.18 Å from the As. A 4-fold site of As is empty, 3.01 Å from the Be and 1.39 Å from the As. The two empty sites are 2.45 Å apart. Those two atoms are 3.98 Å apart. Its largest moments, in μB, are 0.34 on As, -0.34 on As, -0.12 on Ga and 0.12 on Ga. With opposed moments it may be a broken-symmetry stand-in, in which case the true spin state and the gaps to other spins may differ.", "energy_eV": {"HSE06": 7478.98}, "of_which_Kumagai_Oba_correction_eV": 0, "nearest_atoms": ["Be 1.89 -1.89 0.83", "As -0.78 0.78 -0.44", "As 2.93 -2.93 -0.80", "As 2.92 -0.24 1.86", "As 0.24 -2.92 1.86", "Ga -1.38 -1.35 -2.16", "Ga 1.35 1.38 -2.16", "As -2.58 -0.13 1.82", "As 0.12 2.58 1.82", "As -2.52 2.52 -1.02"], "next_state_found": {"method": "HSE06, with r²SCAN's change to the finer mesh in its energy", "higher_by_eV": {"HSE06": 0.01}, "net_spin_μB": 2, "structure": "One Be lies 0.55 Å from a 4-fold site of Ga, with 3 As at 2.20 Å. One As lies between the sites, with 3 As at 2.55 to 3.19 Å and 2 Ga at 2.69 Å. A 4-fold site of Ga is empty, 4.46 Å from the Be and 1.33 Å from the As. A 4-fold site of As is empty, 3.00 Å from the Be and 1.25 Å from the As. The two empty sites are 2.45 Å apart. Those two atoms are 3.91 Å apart. Its largest moments, in μB, are 0.42 on As, 0.42 on As and 0.22 on As."}}, {"method": "HSE06, with r²SCAN's change to the finer mesh in its energy", "charge": -1, "stable_for_fermi_levels_eV": [0.29, 0.44], "net_spin_μB": 3, "structure": "One Be lies on a 4-fold site of Ga, with 4 As at 2.27 to 2.29 Å. A 4-fold site of Ga is empty, 4.03 Å from the Be. Its largest moments, in μB, are 0.67 on As, 0.42 on As, 0.42 on As and 0.34 on As.", "energy_eV": {"HSE06": 7479.27}, "of_which_Kumagai_Oba_correction_eV": 0.185, "nearest_atoms": ["Be -1.42 -0.02 -1.42", "As 2.72 1.30 2.72", "As -2.74 -1.30 -0.09", "As -0.09 -1.30 -2.74", "As -0.16 1.38 -0.16", "As 2.74 -1.31 0.10", "As -2.72 1.35 -2.72", "As 0.10 -1.31 2.75"], "next_state_found": {"method": "HSE06, with r²SCAN's change to the finer mesh in its energy", "higher_by_eV": {"HSE06": 0.04}, "net_spin_μB": 1, "structure": "One Be lies on a 4-fold site of Ga, with 4 As at 2.26 to 2.29 Å. A 4-fold site of Ga is empty, 4.05 Å from the Be. Its largest moments, in μB, are -0.59 on As, 0.51 on As and 0.51 on As. With opposed moments it may be a broken-symmetry stand-in, in which case the true spin state and the gaps to other spins may differ."}}, {"method": "HSE06, with r²SCAN's change to the finer mesh in its energy", "charge": -2, "stable_for_fermi_levels_eV": [0.44, 0.65], "net_spin_μB": 2, "structure": "One Be lies on a 4-fold site of Ga, with 4 As at 2.27 to 2.29 Å. A 4-fold site of Ga is empty, 4.03 Å from the Be. Its largest moments, in μB, are 0.64 on As, 0.29 on As and 0.29 on As.", "energy_eV": {"HSE06": 7479.706}, "of_which_Kumagai_Oba_correction_eV": 0.522, "nearest_atoms": ["Be 0.02 -1.43 1.43", "As -1.27 2.66 -2.66", "As 1.30 2.67 -0.14", "As 1.30 0.13 -2.67", "As -1.36 -0.16 0.16", "As 1.32 -0.08 2.73", "As 1.32 -2.73 0.08", "As -1.35 -2.73 2.73"], "next_state_found": {"method": "HSE06, with r²SCAN's change to the finer mesh in its energy", "higher_by_eV": {"HSE06": 0.13}, "net_spin_μB": 0, "structure": "One As lies between the sites, with 2 Ga at 2.53 Å and 3 As at 2.63 to 3.25 Å. One Be lies 0.50 Å from a 4-fold site of Ga, with 3 As at 2.21 to 2.22 Å. A 4-fold site of As is empty, 1.00 Å from the As and 2.96 Å from the Be. A 4-fold site of Ga is empty, 1.58 Å from the As and 4.41 Å from the Be. The two empty sites are 2.45 Å apart. Those two atoms are 3.70 Å apart."}}, {"method": "HSE06, with r²SCAN's change to the finer mesh in its energy", "charge": -3, "stable_for_fermi_levels_eV": [0.65, 1.25], "net_spin_μB": 1, "structure": "One Be lies on a 4-fold site of Ga, with 4 As at 2.27 to 2.30 Å. A 4-fold site of Ga is empty, 4.02 Å from the Be. Its largest moments, in μB, are 0.64 on As.", "energy_eV": {"HSE06": 7480.354}, "of_which_Kumagai_Oba_correction_eV": 1.015, "nearest_atoms": ["Be -1.42 0.03 1.42", "As 0.15 1.20 -2.64", "As 2.65 -1.29 -2.67", "As 2.64 1.21 -0.14", "As -0.16 -1.38 0.16", "As -0.08 1.32 2.72", "As -2.72 1.32 0.07", "As -2.73 -1.35 2.72"]}, {"method": "HSE06, with r²SCAN's change to the finer mesh in its energy", "charge": -4, "stable_for_fermi_levels_eV": [1.25, 1.35], "net_spin_μB": 0, "structure": "One Be lies on a 4-fold site of Ga, with 4 As at 2.25 to 2.31 Å. A 4-fold site of Ga is empty, 3.95 Å from the Be.", "energy_eV": {"HSE06": 7481.604}, "of_which_Kumagai_Oba_correction_eV": 1.693, "nearest_atoms": ["Be -1.40 -0.04 1.40", "As 0.16 1.27 -2.63", "As 2.63 -1.20 -2.65", "As 2.63 1.29 -0.16", "As -0.01 -1.12 -0.01", "As -2.76 -1.28 2.75", "As -0.11 1.36 2.72", "As -2.73 1.35 0.11"]}], "search": {"charges_tried": [-6, -5, -4, -3, -2, -1, 0, 1, 2, 3, 4], "r2SCAN_relaxations_in_the_small_cell": 512, "r2SCAN_relaxations_in_the_main_cell": 97, "HSE06_relaxations": 18}, "host_crystal": {"lattice": "relaxed in r²SCAN", "primitive_cell_Å": ["2.8335 -2.8335 0.0000", "-2.8335 0.0000 -2.8333", "2.8335 2.8335 0.0000"], "atoms_Å": ["Ga 0.0000 0.0000 0.0000", "As 1.4167 -1.4167 -1.4167"], "static_permittivity_in_r2SCAN_xx_yy_zz": [13.6, 13.6, 13.6], "supercells": {"small": {"atoms": 64, "nearest_image_Å": 11.3}, "main": {"atoms": 216, "nearest_image_Å": 17.0, "matrix": [[3, 6, 3], [3, 0, 3], [3, 0, -3]], "k_point": [0.23, -0.23, -0.25]}, "large": {"atoms": 440, "nearest_image_Å": 23.7}}}, "notes_on_the_results": {"notes_with_values_in_HSE06_unless_they_name_another_method": ["Be_Ga–v_Ga(0) is metastable: in r²SCAN the same atoms are 0.82 eV lower as another defect, which isn't counted and wasn't itself searched. There: One As lies on a 4-fold site of Ga, with 3 As at 2.49 to 2.50 Å. One Be lies 0.50 Å from a 4-fold site of Ga, with 3 As at 2.21 Å. A 4-fold site of As is empty, 2.29 Å from the As and 2.95 Å from the Be. Those two atoms are 4.29 Å apart. Of the host's other atoms, these have drawn together: Ga–Ga from 4.01 to 2.85 Å.", "Be_Ga–v_Ga(0) has another spin within 0.1 eV, so its spin is undecided.", "Be_Ga–v_Ga(0) has more of the host's atoms off their sites than at -4, so its further carriers may be held by the rearranged host as much as by the defect.", "Be_Ga–v_Ga(-1) has another spin within 0.1 eV, so its spin is undecided.", "In r²SCAN, at some Fermi levels, the atoms of Be_Ga–v_Ga are lower as another defect of charge +2, which isn't counted. There: One As lies on a 4-fold site of Ga, with 3 As at 2.48 to 2.49 Å. One Be lies 0.54 Å from a 4-fold site of Ga, with 3 As at 2.21 Å. A 4-fold site of As is empty, 2.25 Å from the As and 2.99 Å from the Be. Those two atoms are 4.32 Å apart.", "v_Ga(0) has another spin within 0.1 eV, so its spin is undecided.", "In r²SCAN, at some Fermi levels, the atoms of v_Ga are lower as another defect of charge +1, which isn't counted. There: One As lies on a 4-fold site of Ga, with 3 As at 2.49 Å. A 4-fold site of As is empty, 2.30 Å from the As."]}, "run_times": ["search of many r²SCAN relaxations, four at a time, in the small cell, 16 runs (63 to 64 atoms): 811 to 2,764 s each on 16 vCPUs (AMD EPYC).", "r²SCAN relaxation, in the main cell: 72 s on 32 vCPUs (AMD EPYC).", "r²SCAN relaxation, in the main cell, 98 runs: 7 to 29 s each on one H100.", "HSE06 band edges, in the primitive cell (2 atoms): 15 s on 32 vCPUs (AMD EPYC).", "r²SCAN band edges, in the primitive cell, 2 runs (2 atoms): 6 to 25 s each on 32 vCPUs (AMD EPYC).", "HSE06 relaxation, in the main cell, 19 runs: 16 to 139 s each on one H100.", "r²SCAN single point, in the main cell on 2×2×2 k-points: 273 s on 32 vCPUs (AMD EPYC).", "r²SCAN single point, in the main cell on 2×2×2 k-points, 25 runs: 10 to 26 s each on one H100.", "r²SCAN single point, in the main cell, 12 runs: 5 to 9 s each on one H100.", "r²SCAN relaxation, in the large cell, 6 runs: 14 to 55 s each on one H100."]}